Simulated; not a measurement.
{"series": "A free film of monoclinic (P2₁/c) Hf0.5Zr0.5O2 with (111) faces, 5 layers of cations thick, at its crystal's own lattice, with n × (NH3 taken up) on each face of the cell", "what_changes": "the number n", "about": "These values are gathered from the members' own records, and the series may have further members that aren't given here. A pair of members is compared in the methods that have both. The methods disagree on it if two put it in opposite orders, each by more than any stated margin, and it's otherwise too close to tell if one is within that margin. Signs are counted likewise. A percentage is null where the mean size is within the margin. Agreement between methods doesn't show that they're right.", "quantities": [{"quantity": "the mean surface energy of its two faces, against free NH3 at 0 K, in J/m²", "methods_and_checks": ["Single points, in VASP unless another code is named, on r²SCAN+rVV10 structures that the learned potential PET-MAD searched, at 0 K with static nuclei. One-shot HSE06 is HSE06's energy and levels on r²SCAN+rVV10's orbitals, without self-consistency. r²SCAN+rVV10's adsorption energies of water, with no vibrations, against 10 heats measured on oxides' powders: 39% off on average (our mark is 25%), and 10 are too large in size; the changes between them are 59% off (mark 50%), and 26 of 33 go the right way. This missed our marks. r²SCAN+rVV10's adsorption energies of water and ammonia, with no vibrations, against 6 from thermal desorption off single faces of TiO2 and MgO: 24% off on average (our mark is 25%), and 5 are too large in size; the changes between them are 40% off (mark 50%), and 6 of 6 go the right way. This met our marks. r²SCAN+rVV10's surface energies with water, against 7 measured on powders: 62% off on average (our mark is 25%), and 0 are too large in size; the changes between them are 92% off (mark 50%), and 13 of 17 go the right way. This missed our marks. A search with twice the effort, from another seed, found a lower form, by over 0.02 J/m², in 3 of 34 films with an ending or moved ions that keep their phase. The largest gain was 0.09 J/m², or 8% of their mean surface energy. The records give the forms so found, but a film with no such start may have missed as much."], "members": [{"member": "n = 1", "r²SCAN+rVV10": 1.117, "r²SCAN": 0.937, "PBEsol": 0.861, "LDA": 0.98, "one-shot HSE06": 0.871}, {"member": "n = 3", "r²SCAN+rVV10": 0.488, "r²SCAN": 0.427, "PBEsol": 0.329, "LDA": 0.192, "one-shot HSE06": 0.474}], "agreement": {"margin": 0.02, "all methods": {"on_each_member's_sign": {"agree": 2, "disagree": 0}, "on_each_pair's_order": {"agree": 1, "disagree": 0}}, "r²SCAN against r²SCAN+rVV10": {"on_each_member's_sign": {"agree": 2, "disagree": 0}, "on_each_pair's_order": {"agree": 1, "disagree": 0}, "mean_difference": -0.12, "mean_absolute_difference_as_percent_of_the_mean_size": 15.0, "mean_absolute_difference_in_changes_between_members_as_percent_of_their_mean_size": 18.9}, "PBEsol against r²SCAN+rVV10": {"on_each_member's_sign": {"agree": 2, "disagree": 0}, "on_each_pair's_order": {"agree": 1, "disagree": 0}, "mean_difference": -0.207, "mean_absolute_difference_as_percent_of_the_mean_size": 25.9, "mean_absolute_difference_in_changes_between_members_as_percent_of_their_mean_size": 15.4}, "LDA against r²SCAN+rVV10": {"on_each_member's_sign": {"agree": 2, "disagree": 0}, "on_each_pair's_order": {"agree": 1, "disagree": 0}, "mean_difference": -0.216, "mean_absolute_difference_as_percent_of_the_mean_size": 27.0, "mean_absolute_difference_in_changes_between_members_as_percent_of_their_mean_size": 25.3}, "one-shot HSE06 against r²SCAN+rVV10": {"on_each_member's_sign": {"agree": 2, "disagree": 0}, "on_each_pair's_order": {"agree": 1, "disagree": 0}, "mean_difference": -0.13, "mean_absolute_difference_as_percent_of_the_mean_size": 16.2, "mean_absolute_difference_in_changes_between_members_as_percent_of_their_mean_size": 36.9}}}, {"quantity": "the film's energy over the compound's usual crystal, against free NH3 at 0 K, in meV per cation", "methods_and_checks": ["Single points, in VASP unless another code is named, on r²SCAN+rVV10 structures that the learned potential PET-MAD searched, at 0 K with static nuclei. One-shot HSE06 is HSE06's energy and levels on r²SCAN+rVV10's orbitals, without self-consistency. r²SCAN+rVV10's adsorption energies of water, with no vibrations, against 10 heats measured on oxides' powders: 39% off on average (our mark is 25%), and 10 are too large in size; the changes between them are 59% off (mark 50%), and 26 of 33 go the right way. This missed our marks. r²SCAN+rVV10's adsorption energies of water and ammonia, with no vibrations, against 6 from thermal desorption off single faces of TiO2 and MgO: 24% off on average (our mark is 25%), and 5 are too large in size; the changes between them are 40% off (mark 50%), and 6 of 6 go the right way. This met our marks. r²SCAN+rVV10's surface energies with water, against 7 measured on powders: 62% off on average (our mark is 25%), and 0 are too large in size; the changes between them are 92% off (mark 50%), and 13 of 17 go the right way. This missed our marks. A search with twice the effort, from another seed, found a lower form, by over 0.02 J/m², in 3 of 34 films with an ending or moved ions that keep their phase. The largest gain was 0.09 J/m², or 8% of their mean surface energy. The records give the forms so found, but a film with no such start may have missed as much."], "members": [{"member": "n = 1", "r²SCAN+rVV10": 341.6, "r²SCAN": 286.5, "PBEsol": 263.1, "LDA": 299.7, "one-shot HSE06": 266.2}, {"member": "n = 3", "r²SCAN+rVV10": 149.3, "r²SCAN": 130.5, "PBEsol": 100.6, "LDA": 58.7, "one-shot HSE06": 144.8}], "agreement": {"margin": 3.0, "all methods": {"on_each_member's_sign": {"agree": 2, "disagree": 0}, "on_each_pair's_order": {"agree": 1, "disagree": 0}}, "r²SCAN against r²SCAN+rVV10": {"on_each_member's_sign": {"agree": 2, "disagree": 0}, "on_each_pair's_order": {"agree": 1, "disagree": 0}, "mean_difference": -37.0, "mean_absolute_difference_as_percent_of_the_mean_size": 15.1, "mean_absolute_difference_in_changes_between_members_as_percent_of_their_mean_size": 18.9}, "PBEsol against r²SCAN+rVV10": {"on_each_member's_sign": {"agree": 2, "disagree": 0}, "on_each_pair's_order": {"agree": 1, "disagree": 0}, "mean_difference": -63.6, "mean_absolute_difference_as_percent_of_the_mean_size": 25.9, "mean_absolute_difference_in_changes_between_members_as_percent_of_their_mean_size": 15.5}, "LDA against r²SCAN+rVV10": {"on_each_member's_sign": {"agree": 2, "disagree": 0}, "on_each_pair's_order": {"agree": 1, "disagree": 0}, "mean_difference": -66.3, "mean_absolute_difference_as_percent_of_the_mean_size": 27.0, "mean_absolute_difference_in_changes_between_members_as_percent_of_their_mean_size": 25.3}, "one-shot HSE06 against r²SCAN+rVV10": {"on_each_member's_sign": {"agree": 2, "disagree": 0}, "on_each_pair's_order": {"agree": 1, "disagree": 0}, "mean_difference": -40.0, "mean_absolute_difference_as_percent_of_the_mean_size": 16.3, "mean_absolute_difference_in_changes_between_members_as_percent_of_their_mean_size": 36.9}}}, {"quantity": "the film's gap, in eV", "methods_and_checks": ["Single points, in VASP unless another code is named, on r²SCAN+rVV10 structures that the learned potential PET-MAD searched, at 0 K with static nuclei. One-shot HSE06 is HSE06's energy and levels on r²SCAN+rVV10's orbitals, without self-consistency. The crystals' ionisation energies in HSE06, one-shot or self-consistent, against 9 from photoemission on oxides and GaN: 7% off on average (our mark is 10%), and 3 are too large in size; the changes between them are 71% off (mark 50%), and 24 of 27 go the right way. This missed our marks. A search with twice the effort, from another seed, found a lower form, by over 0.02 J/m², in 3 of 34 films with an ending or moved ions that keep their phase. The largest gain was 0.09 J/m², or 8% of their mean surface energy. The records give the forms so found, but a film with no such start may have missed as much. With hydrogen on the faces, the levels depend on which of several nearly tied arrangements is lowest. In 33 of our first 94 watered films with several forms, those within 0.1 eV of each other differed by over 0.5 eV in the vacuum's step, and by up to 1.9 eV, or 30% of an ionisation energy. One-shot gaps are wider than self-consistent ones by 10% in TiO2, 32% in CeO2, and within 5% of them in our other compounds that had both."], "members": [{"member": "n = 1", "r²SCAN+rVV10": 4.34, "one-shot HSE06": 5.54}, {"member": "n = 3", "r²SCAN+rVV10": 3.85, "one-shot HSE06": 4.54}], "agreement": {"margin": 0.05, "one-shot HSE06 against r²SCAN+rVV10": {"on_each_member's_sign": {"agree": 2, "disagree": 0}, "on_each_pair's_order": {"agree": 1, "disagree": 0}, "mean_difference": 0.945, "mean_absolute_difference_as_percent_of_the_mean_size": 23.1, "mean_absolute_difference_in_changes_between_members_as_percent_of_their_mean_size": 104.1}}}, {"quantity": "the crystal's ionisation energy through the film's faces, as their mean, in eV", "methods_and_checks": ["Single points, in VASP unless another code is named, on r²SCAN+rVV10 structures that the learned potential PET-MAD searched, at 0 K with static nuclei. One-shot HSE06 is HSE06's energy and levels on r²SCAN+rVV10's orbitals, without self-consistency. The crystals' ionisation energies in HSE06, one-shot or self-consistent, against 9 from photoemission on oxides and GaN: 7% off on average (our mark is 10%), and 3 are too large in size; the changes between them are 71% off (mark 50%), and 24 of 27 go the right way. This missed our marks. A search with twice the effort, from another seed, found a lower form, by over 0.02 J/m², in 3 of 34 films with an ending or moved ions that keep their phase. The largest gain was 0.09 J/m², or 8% of their mean surface energy. The records give the forms so found, but a film with no such start may have missed as much. With hydrogen on the faces, the levels depend on which of several nearly tied arrangements is lowest. In 33 of our first 94 watered films with several forms, those within 0.1 eV of each other differed by over 0.5 eV in the vacuum's step, and by up to 1.9 eV, or 30% of an ionisation energy. One-shot gaps are wider than self-consistent ones by 10% in TiO2, 32% in CeO2, and within 5% of them in our other compounds that had both."], "members": [{"member": "n = 1", "r²SCAN+rVV10": 6.09, "one-shot HSE06": 6.82}, {"member": "n = 3", "r²SCAN+rVV10": 4.5, "one-shot HSE06": 5.23}], "agreement": {"margin": 0.05, "one-shot HSE06 against r²SCAN+rVV10": {"on_each_member's_sign": {"agree": 2, "disagree": 0}, "on_each_pair's_order": {"agree": 1, "disagree": 0}, "mean_difference": 0.73, "mean_absolute_difference_as_percent_of_the_mean_size": 13.8, "mean_absolute_difference_in_changes_between_members_as_percent_of_their_mean_size": 0.0}}}, {"quantity": "the energy of the change from the bare film, against free NH3 at 0 K, in eV for each (NH3 taken up)", "methods_and_checks": ["Single points, in VASP unless another code is named, on r²SCAN+rVV10 structures that the learned potential PET-MAD searched, at 0 K with static nuclei. One-shot HSE06 is HSE06's energy and levels on r²SCAN+rVV10's orbitals, without self-consistency. r²SCAN+rVV10's adsorption energies of water, with no vibrations, against 10 heats measured on oxides' powders: 39% off on average (our mark is 25%), and 10 are too large in size; the changes between them are 59% off (mark 50%), and 26 of 33 go the right way. This missed our marks. r²SCAN+rVV10's adsorption energies of water and ammonia, with no vibrations, against 6 from thermal desorption off single faces of TiO2 and MgO: 24% off on average (our mark is 25%), and 5 are too large in size; the changes between them are 40% off (mark 50%), and 6 of 6 go the right way. This met our marks. r²SCAN+rVV10's surface energies with water, against 7 measured on powders: 62% off on average (our mark is 25%), and 0 are too large in size; the changes between them are 92% off (mark 50%), and 13 of 17 go the right way. This missed our marks. A search with twice the effort, from another seed, found a lower form, by over 0.02 J/m², in 3 of 34 films with an ending or moved ions that keep their phase. The largest gain was 0.09 J/m², or 8% of their mean surface energy. The records give the forms so found, but a film with no such start may have missed as much."], "members": [{"member": "n = 1", "r²SCAN+rVV10": -1.609, "r²SCAN": -1.448, "PBEsol": -1.465, "LDA": -1.829, "one-shot HSE06": -1.294}, {"member": "n = 3", "r²SCAN+rVV10": -1.177, "r²SCAN": -1.002, "PBEsol": -1.03, "LDA": -1.413, "one-shot HSE06": -0.836}], "agreement": {"margin": 0.03, "all methods": {"on_each_member's_sign": {"agree": 2, "disagree": 0}, "on_each_pair's_order": {"agree": 1, "disagree": 0}}, "r²SCAN against r²SCAN+rVV10": {"on_each_member's_sign": {"agree": 2, "disagree": 0}, "on_each_pair's_order": {"agree": 1, "disagree": 0}, "mean_difference": 0.168, "mean_absolute_difference_as_percent_of_the_mean_size": 12.1, "mean_absolute_difference_in_changes_between_members_as_percent_of_their_mean_size": 3.2}, "PBEsol against r²SCAN+rVV10": {"on_each_member's_sign": {"agree": 2, "disagree": 0}, "on_each_pair's_order": {"agree": 1, "disagree": 0}, "mean_difference": 0.145, "mean_absolute_difference_as_percent_of_the_mean_size": 10.4, "mean_absolute_difference_in_changes_between_members_as_percent_of_their_mean_size": 0.7}, "LDA against r²SCAN+rVV10": {"on_each_member's_sign": {"agree": 2, "disagree": 0}, "on_each_pair's_order": {"agree": 1, "disagree": 0}, "mean_difference": -0.228, "mean_absolute_difference_as_percent_of_the_mean_size": 16.4, "mean_absolute_difference_in_changes_between_members_as_percent_of_their_mean_size": 3.7}, "one-shot HSE06 against r²SCAN+rVV10": {"on_each_member's_sign": {"agree": 2, "disagree": 0}, "on_each_pair's_order": {"agree": 1, "disagree": 0}, "mean_difference": 0.328, "mean_absolute_difference_as_percent_of_the_mean_size": 23.5, "mean_absolute_difference_in_changes_between_members_as_percent_of_their_mean_size": 6.0}}}, {"quantity": "the mean surface stress, in N/m", "methods_and_checks": ["Single points, in VASP unless another code is named, on r²SCAN+rVV10 structures that the learned potential PET-MAD searched, at 0 K with static nuclei. One-shot HSE06 is HSE06's energy and levels on r²SCAN+rVV10's orbitals, without self-consistency. It hasn't been checked against measurements. A search with twice the effort, from another seed, found a lower form, by over 0.02 J/m², in 3 of 34 films with an ending or moved ions that keep their phase. The largest gain was 0.09 J/m², or 8% of their mean surface energy. The records give the forms so found, but a film with no such start may have missed as much."], "members": [{"member": "n = 1", "r²SCAN+rVV10": 2.99}, {"member": "n = 3", "r²SCAN+rVV10": 1.39}]}]}